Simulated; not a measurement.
{"molecule": "Se(SiH3)2", "what": "The cross section and rate for the ionisation of bis(silyl)selenium by electrons, with its polarisability, in the gas", "formula": "H6SeSi2", "ligands": {"SiH3": "silyl"}, "about": "Each species is calculated as one molecule in vacuum, in its lowest form found. Molecules are chosen to fill series, and some have never been made.", "series": ["The ions of M(SiH3)2, in the gas", "The ions of Se(SiH3)X, in the gas", "The ions of SeX2, in the gas", "The ions of SeH₂₋ₙ(SiH3)ₙ, in the gas", "The ions of SeMe₂₋ₙ(SiH3)ₙ, in the gas", "The ions of Se(SiH3)₂₋ₙClₙ, in the gas"], "method": {"structure": "The lowest form found of the neutral, a singlet, from starts that the learned potential OrbMol-v2 proposed. It was relaxed in ωB97X-D3(BJ), in PySCF.", "cross_section": "The binary-encounter-Bethe (BEB) model of Kim and Rudd (Phys. Rev. A 50, 3954), a formula with no fitted constant, on the binding and kinetic energies of Hartree–Fock orbitals from PySCF 2.15.1. Those are in def2-TZVP. The level with the largest share (96%) of the orbital that ωB97X-D3(BJ)'s ion lacks is moved to ωB97M-V's vertical ionisation energy, as is any that lies above that, and the others keep Hartree–Fock's energies, which are often too deep. The rates depend strongly on those levels, so they're rougher than the peak. It's the total over all the ions that a collision gives, but leaves out excitation followed by autoionisation. Orbitals of like energies are listed together. Atoms beyond Ne have that basis uncontracted, and SBKJC core potentials, after Huo and Kim (Chem. Phys. Lett. 319, 576). Ionisation from those cores is left out.", "on_G₀W₀'s_levels": "The same sum, on ωB97X-D3(BJ)'s orbitals in that basis, with their binding energies from PySCF's G₀W₀ (density-fitted, by analytic continuation), and with no level moved. Each estimates a band of the photoelectron spectrum, without spin–orbit coupling, though beyond about 20 eV a real band often breaks up into satellites. Levels that DFT puts deeper than 40 eV only keep DFT's energies, and are marked so. A level's make-up is Löwdin's, in the free atoms' orbitals.", "dipole_and_polarisability": "ωB97M-V without its VV10 term, in PySCF, with all electrons in x2c-TZVPPall and diffuse functions. The polarisability is the electronic part alone, from the dipole in small static fields."}, "checks_against_measurements": ["On 13 measured peak cross sections of main-group molecules (etchants, CO2 and halides of Si, Ga, Ge and Sn), BEB on Hartree–Fock's levels is off by a mean of 1.54 Å² (20.6%), and it misses the limits that were set beforehand (20% in values, 50% in their differences, and 85% of those with the right sign). Its mean signed error is -9.8%, and its largest is 3.71 Å². Its differences between related molecules are 38% off, and 10 of the 11 that are clearly not zero have the right sign. On those 13, BEB on G₀W₀'s levels is off by 22.7%, and misses the limits too. On 7 more (alcohols, oxides of nitrogen and C2H2), which are too few to judge, the two are off by 12.5% and 20.6%, or 16.1% and 19.5% with a rough value for SiMe4.", "The rates, and the cross sections away from the peak, aren't checked.", "On 240 measured photoelectron bands up to 20 eV, of 50 small closed-shell molecules with no metal (matched in order), G₀W₀ is off by a mean of 0.24 eV (1.6%) and at most 1.0 eV, which passes the limit of 3% that was set beforehand. On 58 measured first bands of closed shells, many with heavy atoms, G₀W₀ is off by a mean of 0.15 eV (1.3%) and at most 0.5 eV, which passes the limit of 3% that was set beforehand. Radicals' aren't checked.", "On 16 measured polarisabilities (of hydrides, halides, three metallocenes and OsO4), ωB97M-V is off by a mean of 0.31 Å³ (3.6%), which passes the limit of 6% that was set beforehand, as do its trends. It had no case like this one, so this counts as unchecked."], "vertical_ionisation_energy_eV": {"ωB97M-V": 9.12, "PBE0-D3(BJ)": 9.06, "r²SCAN-D4": 9.06, "B2GP-PLYP-D3(BJ)": 9.13, "CCSD(T)": 9.23}, "Hartree–Fock_orbitals_[binding_eV,kinetic_eV,electrons]": [[9.5, 15.5, 2, "moved to the ionisation energy"], [11.3, 15.8, 2], [11.9, 16.4, 2], [13.5, 15.0, 4], [14.1, 13.4, 4], [19.1, 10.5, 2], [19.8, 9.3, 2], [25.5, 9.5, 2]], "BEB_cross_section_Å²": {"10 eV": 0.214, "12 eV": 0.797, "15 eV": 2.59, "20 eV": 5.9, "30 eV": 10.1, "50 eV": 12.7, "70 eV": 12.7, "100 eV": 11.7, "200 eV": 8.59, "500 eV": 4.73, "1000 eV": 2.79}, "its_peak": {"eV": 59, "Å²": 12.8}, "BEB_rate_coefficient_for_Maxwellian_electrons_m³_per_s": {"kT = 2 eV": {"value": 4.6e-16, "with_the_methods'_highest_and_lowest_ionisation_energies": [4.4e-16, 4.8e-16]}, "kT = 3 eV": {"value": 3.5e-15, "with_the_methods'_highest_and_lowest_ionisation_energies": [3.4e-15, 3.6e-15]}, "kT = 5 eV": {"value": 2.1e-14, "with_the_methods'_highest_and_lowest_ionisation_energies": [2.1e-14, 2.2e-14]}, "kT = 10 eV": {"value": 1e-13, "with_the_methods'_highest_and_lowest_ionisation_energies": [1e-13, 1e-13]}}, "on_G₀W₀'s_levels": {"G₀W₀_levels_[binding_eV,kinetic_eV,electrons,make-up]": [[9.3, 15.9, 2, "85% Se 4p"], [11.0, 15.9, 2, "62% Se 4p"], [11.5, 16.5, 2, "41% Se 4p, 29% Si 3p"], [12.8, 14.9, 4, "53% H 1s, 37% Si 3p"], [13.4, 13.3, 4, "48% H 1s, 42% Si 3p"], [17.6, 10.5, 2, "39% H 1s, 35% Si 3s"], [18.2, 9.2, 2, "50% Si 3s, 38% H 1s"], [22.0, 9.6, 2, "65% Se 4s"]], "BEB_cross_section_Å²": {"10 eV": 0.168, "12 eV": 0.837, "15 eV": 2.98, "20 eV": 6.62, "30 eV": 11.2, "50 eV": 13.7, "70 eV": 13.6, "100 eV": 12.5, "200 eV": 9.11, "500 eV": 4.99, "1000 eV": 2.94}, "its_peak": {"eV": 58, "Å²": 13.8}, "BEB_rate_coefficient_for_Maxwellian_electrons_m³_per_s": {"kT = 2 eV": 4.9e-16, "kT = 3 eV": 3.8e-15, "kT = 5 eV": 2.4e-14, "kT = 10 eV": 1.1e-13}, "agreement": "Its first level, at 9.27 eV, is 2% above ωB97M-V's vertical ionisation energy without its spin–orbit shift. Its peak is 8% above that on Hartree–Fock's levels, and its rate at kT = 3 eV is 9% above theirs."}, "in_ωB97M-V": {"dipole_moment_D": 0.75, "mean_polarisability_Å³": 12.6}, "atoms_in_ωB97X-D3(BJ)_Å": "Se 0.000 0.000 0.000; Si 1.162 1.852 0.589; H 1.914 1.592 1.840; H 2.120 2.227 -0.476; H 0.184 2.942 0.797; Si 1.793 -1.333 0.368; H 2.997 -0.736 -0.258; H 2.037 -1.488 1.821; H 1.499 -2.649 -0.241", "run_times": ["ωB97X-D3(BJ) relaxations of a neutral species, with its vibrations, and its single points in four functionals and with spin–orbit coupling, and its ions at that structure, its Hartree–Fock orbitals and its dipole in small fields, in PySCF (9 atoms): 304 s on 4 vCPUs (AMD EPYC).", "ωB97X-D3(BJ) single points of a neutral and its cation, with the neutral's Hartree–Fock orbitals and G0W0 levels, in PySCF (9 atoms): 52 s on 4 vCPUs (AMD EPYC)."]}